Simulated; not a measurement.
{"formula": "Ba2Pd6GaAs", "space_group": "R-3m", "property": "electric field gradients and quadrupole couplings", "method": {"name": "r²SCAN", "program": "dft", "known_error": "In our tests on 74 crystals, 83 quadrupole couplings of various elements lay typically 10% from the measured ones, and within 25% four times in five, though small ones can be far off."}, "notes": ["The gradients are for atoms at rest. Vzz is the tensor's principal value of largest size. A coupling is the size of eQVzz/h, for the isotope's tabulated quadrupole moment Q (Stone, IAEA, INDC(NDS)-0833, 2021)."], "caution": "Some of these results are doubtful; see the notes after them.", "structure": {"cell": {"a": 6.667, "c": 17.082}, "sites": [["Ba", "6c", 0, 0, 0.2833], ["Pd", "18h", 0.1364, 0.8636, 0.114], ["Ga", "3a", 0, 0, 0], ["As", "3b", 0, 0, 0.5]], "relaxed_in": "r²SCAN", "starting_structure": "a calculated one from the Alexandria database"}, "values": {"sites": {"Ba": {"Vzz_1e21_V_per_m2": -5.18, "asymmetry": 0.0, "isotope": "137Ba", "quadrupole_coupling_size_MHz": 29.6, "highest_NQR_line_MHz": 14.8}, "Pd": {"Vzz_1e21_V_per_m2": null}, "Ga": {"Vzz_1e21_V_per_m2": -15.8, "asymmetry": 0.0, "isotope": "69Ga", "quadrupole_coupling_size_MHz": 65.4, "highest_NQR_line_MHz": 32.7}, "As": {"Vzz_1e21_V_per_m2": 3.06, "asymmetry": 0.0, "Vzz_axis": "along c", "isotope": "75As", "quadrupole_coupling_size_MHz": 23.0, "highest_NQR_line_MHz": 11.5}}}, "ground_state": {"method": "r²SCAN", "program": "dft", "energy_above_hull_meV_per_atom": 31, "magnetic_order": "none"}, "notes_on_the_results": {"notes": ["In 10²¹ V/m², Vzz comes out as −10.4 (asymmetry 0.76) at Pd. That isn't given as a value, since it's what is left of large parts that cancel, on which our codes have disagreed.", "By Löwdin's projections, As's p orbital along the axis of Vzz holds 1.27 electrons, and the two across it 1.26 each on average. These counts move charge from anions to cations, so they compare only between sites with like neighbours, and to about 0.03 electron. In our tests an imbalance of under 0.2 electron followed the gradient poorly.", "At Ba and Ga, a coarser mesh of k-points may change the gradient by up to a quarter, or by 0.04 × 10²¹ V/m² where it is small.", "The remaining notes are on the crystal's structure and ground state.", "The ground state's bands, in r²SCAN, touch or overlap only slightly, and that functional can close a real gap."]}, "run_times": {"this_property": ["r²SCAN single point with electric field gradients, 2 runs (10 atoms): 12 s (1,024 k-points) and 21 s (12×12×12 k-mesh) on 16 vCPUs (AMD EPYC).", "r²SCAN single point (10 atoms, 432 k-points): 27 s on 4 vCPUs (AMD EPYC).", "Together these used 11 vCPU-minutes."]}}